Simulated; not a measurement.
{"formula": "CdSiSb2", "space_group": "I-42d", "property": "phonon spectrum", "method": {"name": "harmonic phonons by finite displacements in r²SCAN+rVV10", "program": "The DFT code for the forces and phonopy 4.13 for the interpolation, with our own scripts for the force constants and sums", "known_error": "In our tests of r²SCAN on insulators without moments, the highest optical frequency at Γ, without any longitudinal shift, was typically 1.3% from the measured one (91 crystals) and the entropy at 298 K 1.2% (62), with nine in ten within about 6 and 4%, but one soft polar mode was 30% too low."}, "notes": ["The force constants are from frozen waves at 4 distinct wavevectors, on a superlattice that is at least 12 Å across.", "The LO–TO splitting is from Born charges and ε∞ found by perturbation theory with r²SCAN.", "The optical frequencies at Γ are without the shift of the longitudinal modes.", "The sums over the modes are given whether or not the crystal survives to each temperature, and leave out anharmonicity and thermal expansion.", "An instability between the calculated wavevectors could be missed, as could a weak one to a uniform strain.", "The Debye temperature is that of a Debye spectrum with the same mean frequency, and can lie far from the usual one, which rests on the sound waves.", "The dispersion's lines are in the reciprocal axes of the conventional cell, and run from Γ up to the wave that doubles the primitive cell. A point with * is interpolated, which is least sure for the lowest branches, and can make a real mode imaginary. At ζ = 0 the longitudinal modes have their shift for that direction.", "Wavevectors q are in the reciprocal axes of the conventional cell.", "The values leave out spin–orbit coupling.", "The remaining notes are on the crystal's structure and ground state.", "Without spin–orbit coupling, a narrow gap in r²SCAN+rVV10 of a compound of Sb, Te, Hg or Tl can be too wide as well as too narrow.", "With spin–orbit coupling a gap in r²SCAN+rVV10 is usually too narrow, so it needn't be nearer the real one than the gap without."], "values": {"has_imaginary_modes": false, "highest_frequency_cm-1": 354, "optical_frequencies_at_gamma_cm-1": [37, 37, 66, 66, 81, 81, 138, 140, 145, 145, 154, 164, 164, 164, 165, 321, 324, 324, 336, 338, 338], "highest_longitudinal_frequency_at_gamma_cm-1": 341, "frequencies_at_zone_boundary_cm-1": {"q = (0, 0, 1)": [33, 33, 45, 45, 47, 47, 63, 63, 104, 104, 151, 151, 156, 156, 161, 161, 162, 162, 324, 324, 330, 330, 354, 354], "q = (1/2, 1/2, 0)": [34, 34, 39, 39, 48, 48, 74, 74, 118, 118, 142, 142, 156, 156, 161, 161, 165, 165, 329, 329, 332, 332, 343, 343], "q = (1/2, 0, 1/2)": [39, 40, 46, 54, 59, 68, 76, 80, 102, 104, 123, 136, 146, 149, 165, 167, 168, 172, 318, 319, 327, 334, 336, 345]}, "dispersion_cm-1": {"(ζ, 0, 0)": {"ζ = 0": [0, 0, 0, 37, 37, 66, 66, 81, 81, 138, 140, 145, 148, 154, 163, 164, 165, 166, 321, 324, 324, 336, 338, 341], "ζ = 1/4*": [26, 29, 42, 43, 48, 65, 66, 81, 82, 125, 133, 146, 148, 154, 162, 165, 168, 168, 318, 325, 327, 330, 338, 342], "ζ = 1/2*": [38, 43, 44, 51, 67, 68, 70, 80, 96, 113, 122, 138, 141, 151, 166, 167, 168, 172, 317, 323, 326, 334, 336, 346], "ζ = 3/4*": [37, 41, 47, 48, 54, 55, 67, 71, 106, 109, 131, 143, 145, 156, 163, 165, 166, 170, 323, 326, 326, 328, 348, 351], "ζ = 1": [33, 33, 45, 45, 47, 47, 63, 63, 104, 104, 151, 151, 156, 156, 161, 161, 162, 162, 324, 324, 330, 330, 354, 354]}, "(ζ, ζ, 0)": {"ζ = 0": [0, 0, 0, 37, 37, 66, 66, 81, 81, 138, 140, 145, 148, 154, 163, 164, 165, 166, 321, 324, 324, 336, 338, 341], "ζ = 1/8*": [19, 20, 34, 39, 42, 65, 65, 81, 82, 130, 136, 148, 150, 154, 160, 162, 168, 169, 319, 324, 326, 333, 339, 341], "ζ = 1/4*": [33, 34, 39, 42, 60, 64, 70, 76, 82, 124, 134, 142, 154, 156, 158, 161, 168, 170, 320, 325, 330, 331, 339, 341], "ζ = 3/8*": [35, 37, 42, 42, 52, 54, 68, 80, 99, 130, 134, 140, 155, 158, 161, 162, 163, 168, 325, 327, 330, 336, 337, 343], "ζ = 1/2": [34, 34, 39, 39, 48, 48, 74, 74, 118, 118, 142, 142, 156, 156, 161, 161, 165, 165, 329, 329, 332, 332, 343, 343]}, "(0, 0, ζ)": {"ζ = 0": [0, 0, 0, 37, 37, 66, 66, 81, 81, 138, 140, 145, 145, 154, 163, 164, 164, 168, 323, 324, 324, 336, 338, 338], "ζ = 1/4*": [10, 10, 25, 38, 38, 63, 66, 78, 78, 140, 142, 146, 146, 150, 163, 163, 165, 168, 323, 323, 324, 336, 341, 341], "ζ = 1/2*": [21, 21, 40, 40, 45, 56, 67, 73, 73, 137, 147, 147, 149, 149, 163, 163, 166, 166, 323, 323, 325, 334, 347, 347], "ζ = 3/4*": [30, 30, 42, 42, 49, 50, 67, 67, 83, 122, 151, 151, 152, 152, 162, 162, 163, 164, 324, 324, 328, 333, 352, 352], "ζ = 1": [33, 33, 45, 45, 47, 47, 63, 63, 104, 104, 151, 151, 156, 156, 161, 161, 162, 162, 324, 324, 330, 330, 354, 354]}}, "density_of_states": {"bin_width_cm-1": 20, "percent_of_modes": [0, 9, 13, 11, 3, 3, 10, 11, 15, 0, 0, 0, 0, 0, 0, 1, 18, 6]}, "mean_frequency_cm-1": 161, "mean_frequency_by_element_cm-1": {"Cd": 99, "Si": 302, "Sb": 122}, "debye_temperature_of_the_mean_frequency_K": 309, "widest_gap_cm-1": 144, "branch_groups": [{"branches": 18, "range_cm-1": [0, 172], "kinetic_energy_percent": {"Sb": 63, "Cd": 33}}, {"branches": 6, "range_cm-1": [316, 354], "kinetic_energy_percent": {"Si": 88, "Sb": 12}}], "zero_point_energy_meV_per_atom": 30.0, "vibrational_free_energy_meV_per_atom": {"50 K": 29, "100 K": 22, "200 K": -2, "298 K": -37, "600 K": -186, "1000 K": -444}, "vibrational_entropy_J_per_K_mol_atoms": {"50 K": 7.1, "100 K": 16.2, "200 K": 29.6, "298 K": 38.6, "600 K": 55.4, "1000 K": 68.0}, "isochoric_heat_capacity_J_per_K_mol_atoms": {"50 K": 9.9, "100 K": 16.4, "200 K": 21.6, "298 K": 23.3, "600 K": 24.5, "1000 K": 24.8}, "isochoric_specific_heat_at_298_K_J_per_g_K": 0.243, "mean_on_site_force_constant_N_per_m": {"Cd": 84, "Si": 162, "Sb": 142}, "rms_displacement_along_one_axis_at_298_K_Å": {"Cd": 0.141, "Si": 0.107, "Sb": 0.113}, "rms_displacement_along_one_axis_at_0_K_Å": {"Cd": 0.047, "Si": 0.052, "Sb": 0.041}, "rms_displacement_by_axis_at_298_K_Å": {"Cd": {"c": 0.146, "perpendicular to c": 0.138}, "Si": {"c": 0.104, "perpendicular to c": 0.108}, "Sb": {"c": 0.117, "perpendicular to c": 0.11}}}, "structure": {"cell": {"a": 6.318, "c": 11.984}, "sites": [["Cd", "4a", 0, 0, 0], ["Si", "4b", 0, 0, 0.5], ["Sb", "8d", 0.2788, 0.25, 0.125]], "relaxed_in": "r²SCAN+rVV10", "starting_structure": "a calculated one from the Alexandria database"}, "ground_state": {"method": "r²SCAN+rVV10", "program": "dft", "energy_above_hull_meV_per_atom": 79, "magnetic_order": "none"}, "notes_on_the_results": {"notes": ["The zone's boundary is listed only where a wave doubles the cell. The softest mode there has 55% of its kinetic energy on Cd and 45% on Sb. Cd moves furthest."]}, "run_times": {"this_property": ["r²SCAN+rVV10 single point (8 atoms, 256 k-points): 39 s on 4 vCPUs (AMD EPYC).", "r²SCAN+rVV10 single point, 31 runs: from 15 s (8 atoms, 256 k-points) to 46 s (16 atoms, 128 k-points) on 16 vCPUs (AMD EPYC), summing to 16 min.", "r²SCAN DFPT permittivity and Born charges with their ground state (8 atoms, 200 k-points, further k-points of its own for the field's response): 52 s on 16 vCPUs (AMD EPYC).", "phonopy, phonon spectrum and thermal properties from given force constants (8 atoms): 3 s on 4 vCPUs (AMD EPYC).", "phonopy, phonon density of states from given force constants (8 atoms): 2 s on 4 vCPUs (AMD EPYC).", "phonopy, phonon dispersion from given force constants (8 atoms): 2 s on 4 vCPUs (AMD EPYC).", "Together these used 4.4 vCPU-hours."]}}